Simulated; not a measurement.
{"formula": "Li3BiO4", "space_group": "P4_2/mnm", "property": "refractive index and optical absorption", "method": {"name": "r²SCAN by independent particles, moved to HSE06's gap, without excitons, local fields, phonons or spin–orbit coupling", "program": "dft", "known_error": "In our tests on 54 crystals with direct gaps over 1.2 eV, it missed the refractive index measured below the gap by 3% on average, while Abbe numbers were about a quarter too high, and absorption near the edge was often only half the measured."}, "notes": ["If p, d or f levels of Bi form a band edge, spin–orbit coupling mixes them, which can brighten a weak or forbidden transition, though not one that parity forbids.", "The onsets share the error of HSE06's gap. In our tests on 150 semiconductors to which it gave 1 to 4 eV, HSE06 missed the measured gap by 0.3 eV on average, and was up to about 1 eV too narrow in ionic ones.", "The remaining notes are on the crystal's structure and ground state.", "The gap in r²SCAN is typically 20 to 30% too narrow, by our tests."], "structure": {"cell": {"a": 8.711, "c": 4.233}, "sites": [["Li", "4f", 0.131, 0.131, 0], ["Li", "8i", 0.1028, 0.6121, 0], ["Bi", "4f", 0.3661, 0.3661, 0], ["O", "4g", 0.1242, 0.8758, 0], ["O", "4g", 0.3878, 0.6122, 0], ["O", "8i", 0.1329, 0.379, 0]], "relaxed_in": "r²SCAN", "starting_structure": "a calculated one from the Materials Project"}, "values": {"refractive_index_at_long_wavelengths": 2.07, "electronic_permittivity": 4.28, "refractive_index_at_589_nm": 2.18, "refractive_index_at_589_nm_by_polarisation": {"across c": 2.19, "along c": 2.15}, "birefringence_at_long_wavelengths": 0.028, "birefringence_at_589_nm": 0.034, "abbe_number": 11, "onset_of_direct_absorption_at_1_per_μm_eV": 3.01, "onset_above_band_gap_eV": 0.32, "onset_of_direct_absorption_at_10_per_μm_eV": 3.23, "direct_absorption_at_589_nm_per_μm": 0, "efficiency_of_an_ideal_solar_cell_0.5_μm_thick_by_direct_absorption_percent": 3.9}, "ground_state": {"method": "r²SCAN", "program": "dft", "energy_above_hull_meV_per_atom": 0, "magnetic_order": "none"}, "notes_on_the_results": {"notes": ["Every transition is moved up by 0.96 eV, which makes the least direct gap 2.99 eV, as in HSE06. The band gap in HSE06 is 2.69 eV, and without phonons nothing is absorbed between the two.", "The transition across r²SCAN's least direct gap, at Γ, is weak: its Kane energy 2|p|²/m is 0.92 eV, as a mean over polarisations (0.00 across c and 2.8 along c). The first transition at that point whose mean Kane energy is 1 eV or more lies 0.12 eV higher.", "The polarisations' onsets lie close together: their spread, from where one reaches 1 per μm to where all do, is 0.06 eV.", "Up to 10 eV, the mean ε₂, smoothed, has 5 peaks, of which the lowest in energy and the most prominent are 2.6 at 4.1 eV, 3.3 at 5.1 eV, 2.5 at 6.9 eV and 4.9 at 9.2 eV.", "Sunlight (AM1.5G) offers 4.1 mA/cm² above the band gap of 2.69 eV, of which a film 500 nm thick on a mirror, with no reflection at its front, absorbs 1.8 by direct transitions. With only the radiative loss of a perfect absorber with that gap, a film's efficiency would be 3.9%. With so indirect a gap a real film also absorbs with a phonon's help, as silicon does, and could be far more efficient."]}, "run_times": {"this_property": ["HSE06 single point with band energies (32 atoms, 32 k-points, bands at 1 k-point): 33 s on 16 vCPUs (AMD EPYC).", "r²SCAN single point with independent-particle optics, 2 runs (32 atoms, 72 k-points): 19 s (1 k-point for the optics, 42 empty bands) and 7.9 min (78 empty bands) on 4 vCPUs (AMD EPYC).", "Together these used 42 vCPU-minutes."]}}